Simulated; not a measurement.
{"formula": "Cr2As", "space_group": "P4/nmm", "property": "magnetic ground state among collinear orders", "method": {"name": "r²SCAN", "program": "dft", "known_error": "On metals of V to Ni other than oxides and halides in our tests, it told rightly whether a magnet has a net moment or is an antiferromagnet in 82 of 96, made strong magnets' net moments 14% too large on average, and gave moments to 13 of 22 that have no magnetic order. Its competing phases and elements may have used one too. Put on one zero, their energies agreed within 0.13 meV per atom in nine of ten, but about one magnetic run in fifty ended in another state."}, "notes": ["The moments are spins alone, and a site's is that within a sphere whose radius is about 0.4 of its atom's shortest bond.", "A label such as Cr1 counts that element's sites, in the structure's order.", "r²SCAN puts the magnetic metals Cr, Fe and Co too low in energy beside many of their compounds, so one that has been made can seem unstable, most of all where that element is among its competing phases.", "r²SCAN can give a metal moments that are too large, or that the real one lacks, and can choose the wrong order.", "r²SCAN's large moments on Cr made several metals' volumes over 5% too large in our tests."], "caution": "Some of these results are doubtful; see the notes after them.", "values": {"magnetic_order": "antiferromagnetic", "kind_of_order_is_decided_in_this_method": true, "net_moment_μB_per_formula_unit": 0.0, "site_moments_μB": {"Cr1": [3.09, -3.09], "Cr2": [3.34, -3.34], "As": [0.04, -0.04]}, "list_of_orders": [{"order": "the ground state's order (spins opposed in all of the Cr1–Cr1 pairs at 2.68 Å, half of the Cr1–Cr2 pairs at 2.90 Å and all of the Cr2–Cr2 pairs at 3.41 Å)", "energy_meV_per_magnetic_atom": -354}, {"order": "spins opposed in none of the Cr1–Cr1 pairs at 2.68 Å, all of the Cr1–Cr2 pairs at 2.90 Å and all of the Cr2–Cr2 pairs at 3.41 Å", "energy_meV_per_magnetic_atom": -282}, {"order": "spins opposed in all of the Cr1–Cr1 pairs at 2.68 Å, half of the Cr1–Cr2 pairs at 2.90 Å and none of the Cr2–Cr2 pairs at 3.41 Å", "energy_meV_per_magnetic_atom": -262}, {"order": "parallel spins", "energy_meV_per_magnetic_atom": 0}]}, "structure": {"origin_choice": 2, "cell": {"a": 3.795, "c": 6.491}, "sites": [["Cr", "2a", 0.75, 0.25, 0], ["Cr", "2c", 0.25, 0.25, 0.3376], ["As", "2c", 0.25, 0.25, 0.7251]], "relaxed_in": "r²SCAN", "starting_structure": "a measured one from the Crystallography Open Database"}, "measured": ["The measured magnetic order is antiferromagnetic, by neutron diffraction, on single crystals and powders (Yamaguchi et al., Journal of the Physical Society of Japan, 1972).", "The measured ordered moment of its Cr atoms is 1.34 μB, the larger of two sites' moments, by neutron diffraction, on single crystals and powders (Yamaguchi et al., Journal of the Physical Society of Japan, 1972).", "A real order can be non-collinear, or repeat over a longer distance than any of the few arrangements that are calculated.", "An ordered moment that is measured by neutrons includes the orbital part, and in an antiferromagnet is lowered by zero-point fluctuations of the spins, while a calculated one is the spin within a sphere."], "ground_state": {"method": "r²SCAN", "program": "dft", "energy_above_hull_meV_per_atom": 74}, "notes_on_the_results": {"notes": ["By their coarse meshes of k-points, the list's energies can be several meV off.", "Its volume ends 14% larger than in the measured structure from which it began, which is beyond the usual error.", "Spins are opposed in all of the Cr1–Cr1 pairs at 2.68 Å and in half of the Cr1–Cr2 pairs at 2.90 Å. The spins form alternating (100) layers, 1.9 Å apart.", "This is the lowest state found from 21 collinear starts. The list's distances and energies, per Cr, are from rougher runs with fewer k-points, on one structure close to the final one. With the two compared states relaxed and with the full k-points, this state lies 107 meV per Cr below the state that parallel spins led to. Some spins of a parallel start turned over by themselves, so there is no relaxed parallel state to compare with. The list leaves out further states, from −214 up.", "By our own fit to the orders' energies, the couplings compete. So a non-collinear order, which this search leaves out, may be lower.", "In its magnetic order, a distortion strains the crystal by up to 1.8% and shifts atoms by up to 0.03 Å, which is averaged out in the structure that is given."]}}